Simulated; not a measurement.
{"formula": "LiCrPO4", "space_group": "P2_1/m", "property": "magnetic ordering temperature, exchange couplings and magnons", "method": {"name": "r²SCAN+U (U = 1 eV on Cr) fit to collinear orders' energies, with a classical Monte Carlo", "program": "The DFT code and UppASD 6.0.2", "known_error": "On oxides and fluorides with a U it was mostly too low, and came within a quarter of the measured ordering temperature for 7 of 9 in our first test but only 1 of 11 in a second, where it gave 0.1 to 2 times the measured one, and it was far too high for a ferromagnetic iodide."}, "notes": ["These values belong to the calculated collinear order, which may well not be the real one, and another order would have others.", "The couplings are from the energies of collinear orders, with the relaxed crystal held. 19 runs were made, in cells of up to 56 atoms. The k-meshes have 16 to 36 points.", "The model leaves out anisotropy, which can hold a collinear order against a small gain.", "The Curie–Weiss temperature is much rougher than an ordering temperature, and can have the wrong sign where couplings compete.", "A coupling's neighbours are the number of such pairs that an atom of its first site has, on average.", "With the same couplings, quantum spins S would have mean-field and Curie–Weiss temperatures (S + 1)/S times as large as these classical ones.", "With a U the couplings and magnons may still be too strong. Classical spins order too low, which can hide that in the temperature.", "The remaining notes are on the crystal's structure and ground state.", "In our tests on oxides, the gap in r²SCAN with a U missed measured ones by 0.5 eV on average, and was about as often too wide as too narrow.", "r²SCAN+U can choose the wrong magnetic order, or give one to a crystal that really has none.", "With a U, an order of the d orbitals can distort a crystal far more than it really does."], "caution": "Some of these results are doubtful; see the notes after them.", "structure": {"cell": {"a": 4.814, "b": 6.107, "c": 5.319, "beta": 110.18}, "sites": [["Li", "2e", 0.2995, 0.25, 0.639], ["Cr", "2a", 0, 0, 0], ["P", "2e", 0.6318, 0.25, 0.3274], ["O", "2e", 0.2836, 0.25, 0.1944], ["O", "2e", 0.6977, 0.25, 0.6296], ["O", "4f", 0.2435, 0.544, 0.7603]], "relaxed_in": "r²SCAN+U (U = 1 eV on Cr)", "starting_structure": "a calculated one from the Materials Project"}, "values": {"neel_temperature_K": null, "mean_field_temperature_K": null, "curie_weiss_temperature_K": -260, "model_keeps_the_order": false, "magnon_bandwidth_meV": null, "mean_spins_with_what_they_induce_μB": {"Cr": 4.0}, "chief_couplings": [{"pair": "Cr–Cr", "distance_Å": 3.05, "neighbours": 2, "spins": "opposed", "J_meV": -33.8}, {"pair": "Cr–Cr", "distance_Å": 4.81, "neighbours": 2, "spins": "parallel", "J_meV": -0.13}, {"pair": "Cr–Cr", "distance_Å": 5.7, "neighbours": 4, "spins": "opposed", "J_meV": 0.07}, {"pair": "Cr–Cr", "distance_Å": 5.81, "neighbours": 2, "spins": "opposed", "J_meV": 0.13}, {"pair": "Cr–Cr", "distance_Å": 6.11, "neighbours": 2, "spins": "parallel", "J_meV": -0.5}, {"pair": "Cr–Cr", "distance_Å": 6.13, "neighbours": 4, "spins": "parallel", "J_meV": 0.5}, {"pair": "Cr–Cr", "distance_Å": 6.57, "neighbours": 4, "spins": "parallel", "J_meV": -0.21}]}, "ground_state": {"method": "r²SCAN+U", "program": "dft", "energy_above_hull_meV_per_atom": 45, "magnetic_order": "antiferromagnetic"}, "notes_on_the_results": {"notes": ["They are fitted to E = −Σ J e·e over pairs of unit vectors, so a positive J favours parallel spins. There are 8 couplings, out to 6.6 Å, which take in those of longer bonds. Of the couplings, 1 is too small to tell from none, and taken as none. The fit misses the energies by 0.05 meV per spin, where those energies span 71 meV per spin. One of the orders lies 1.6 meV per spin below the calculated order.", "All of one atom's couplings add up to: Cr +66.8 meV. In such a sum each counts as positive where it favours this order. In the model, parallel spins lie 67 meV per spin above this order, with the structure held.", "Cooled in UppASD, the model ends in another collinear order, 1.7 meV per spin below this order. That gain is 4.8% of the cooled state's energy. In that state the Cr–Cr pairs at 5.70 Å that are opposed in this order have a mean cosine of +1.00, and the Cr–Cr pairs at 6.57 Å that are parallel in this order have a mean cosine of −1.00.", "In a classical Monte Carlo (UppASD) the cooled state orders at 82 K, against 271 K in mean field. Since that state isn't the collinear order that was calculated, neither of its temperatures is given as a value.", "The remaining notes are on the crystal's structure and ground state.", "The crystal's relaxation began in space group Cmcm with 14 atoms in the primitive cell, and didn't keep that symmetry.", "In rougher runs, whose k-points may differ, another magnetic order lies only 1.1 meV per Cr above the one that is given, and has a gap in r²SCAN+U that is about 0.4 eV narrower."]}, "run_times": {"this_property": ["r²SCAN+U single point, 19 runs (spin-polarised): from 5 s (28 atoms, 36 k-points) to 43 s (56 atoms, 16 k-points) on 16 vCPUs, summing to 7.2 min.", "UppASD, classical Heisenberg Monte Carlo temperature scan with the model's ground state (4 spins and 40 couplings per cell, supercells of some thousands of spins): 45 s on 16 vCPUs (AMD EPYC).", "Together these used 2.1 vCPU-hours."]}}